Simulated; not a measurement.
{"material": "Zr(0001) on NaCl(001) (rock salt structure)", "family": "metal films on oxides and halides", "design": {"metal": "Zr(0001)", "substrate": "NaCl(001)"}, "interface": "Zr(0001) on NaCl(001) (rock salt structure)", "metal_structure": "hcp", "model": "A clean film on a clean face, at 0 K. It is strained to a common cell with at least six of its atoms to a layer, and never to a smaller one or a multiple of that, even where the two lattices match, so it usually meets the face at many different sites. The work of adhesion is the work to part them, or twice the metal's surface energy if that is less. The contact angle follows from it by the Young–Dupré equation.", "method": "r²SCAN+rVV10 with PAW, in the DFT code. The learned potential PET-MAD searched for the face's reconstruction and the film's placing, and DFT relaxed the lowest that it found, with the ceramic's lower half held and the film's outer layers rigid. There is no dipole correction. Each material's crystal, the ceramic's surface energy and the metal's were calculated once beforehand, and aren't among this design's timed runs. The crystals are from the DFT code, and a surface energy whose method isn't given above is from the DFT code.", "check_against_measurements": {"summary": "The work of adhesion was compared with published wetting, mostly read at second hand (Harding 1970, Ogino 1973, Li 1992, Gladkikh 2015, and others). Nearly all is of liquid drops, whose works were divided by 0.78, the median ratio of the liquids' measured tensions to the calculated surface energies. On 46 pairs, changes were 0.73 J/m² off, against 0.84 for predicting none, but changes of substrate alone were no better than predicting none, and Fe, Co and Ni on silica came out about 1 J/m² too low. So the least change is supported only for a change of metal. A single contact angle, fitted to all pairs, does better, at 0.60. Pairs that reacted in the laboratory were left out, though some are allowed here, such as Ti on MgO. The angle was not scored, and the height and the barrier are unchecked. Three pairs that were found later, on Y₂O₃ and BaTiO₃, were missed by 0.4 to 0.6 J/m², and leave those figures nearly as they are. Only 16 of the listed crystals were compared, so the rest are unchecked, as are films of Sb, Bi and compounds.", "properties": {"work of adhesion": {"bar": "missed, with an error in a change of 0.73 J/m² where at most 0.45 was allowed, and 73% of signs right where 80% were needed", "least_change_taken_as_resolved": "0.8 J/m²"}}, "failed": {"a work of adhesion's change between two substrates": "an error in a change of 0.68 J/m², against a bar of 0.45 and 0.60 for predicting no change"}}, "work_of_adhesion_J_per_m2": 0.58, "work_to_part_J_per_m2": 0.58, "work_to_part_before_sides_relax_J_per_m2": 0.78, "work_to_part_by_PET_MAD_J_per_m2": 0.45, "given_back_as_sides_relax_J_per_m2": {"film": 0.16, "ceramic": 0.03}, "contact_angle_degrees": 134, "metal_surface_energy_J_per_m2": 1.95, "ceramic_surface_energy_mean_of_both_faces_J_per_m2": 0.27, "first_layer_above_highest_ceramic_atom_angstrom": 3.07, "first_layer_to_nearest_ceramic_atom": {"Zr–Na": {"least_angstrom": 3.43, "mean_angstrom": 3.57, "film_atoms": 14, "film_atoms_near_the_least": 14, "near_means_within_angstrom": 0.35}, "Zr–Cl": {"least_angstrom": 2.73, "mean_angstrom": 3.51, "film_atoms": 14, "film_atoms_near_the_least": 6, "near_means_within_angstrom": 0.35}}, "in_the_top_angstrom_of_a_cell_of_the_bare_face": "1 Cl and 1 Na", "area_angstrom2": 124.0, "film_principal_strains": [-0.006, -0.0162], "angle_as_laid_between_film_shortest_in_plane_bond_and_face_shortest_repeat_degrees": 15.3, "k_mesh": [5, 1, 1], "electron_barrier_with_HSE06_edges_eV": 1.73, "ceramic_HSE06_gap_on_its_mesh_eV": 6.65, "barrier_range_over_the_middle_atoms_eV": 0.34, "barrier_definition": "The bulk's HSE06 conduction edge, lined up on the electrostatic potential at the slab's middle atoms, less the slab's r²SCAN+rVV10 Fermi level. The range is the span of those atoms' line-ups. That span is between single sites of a thin, relaxed slab, and isn't the mean's error. In 173 test designs the innermost atoms alone moved the mean by at most about 0.25 eV.", "structure_relaxed_by_PET_MAD": {"cell_angstrom": [[3.937, 3.937, 0.0], [-15.746, 15.746, 0.0], [0.0, 0.0, 27.72]], "elements": ["Na", "Na", "Na", "Na", "Na", "Na", "Na", "Na", "Cl", "Cl", "Cl", "Cl", "Cl", "Cl", "Cl", "Cl", "Na", "Na", "Na", "Na", "Na", "Na", "Na", "Na", "Cl", "Cl", "Cl", "Cl", "Cl", "Cl", "Cl", "Cl", "Na", "Na", "Na", "Na", "Na", "Na", "Na", "Na", "Cl", "Cl", "Cl", "Cl", "Cl", "Cl", "Cl", "Cl", "Zr", "Zr", "Zr", "Zr", "Zr", "Zr", "Zr", "Zr", "Zr", "Zr", "Zr", "Zr", "Zr", "Zr", "Zr", "Zr", "Zr", "Zr", "Zr", "Zr", "Zr", "Zr", "Zr", "Zr", "Zr", "Zr", "Zr", "Zr", "Zr", "Zr", "Zr", "Zr", "Zr", "Zr", "Zr", "Zr", "Zr", "Zr", "Zr", "Zr", "Zr", "Zr", "Zr", "Zr", "Zr", "Zr", "Zr", "Zr", "Zr", "Zr", "Zr", "Zr", "Zr", "Zr", "Zr", "Zr"], "positions_angstrom": [[-9.84, 13.779, 5.595], [-13.776, 13.779, 5.595], [-5.903, 9.842, 5.595], [-9.84, 9.842, 5.595], [-1.966, 5.905, 5.595], [-5.903, 5.905, 5.595], [-13.776, 17.715, 5.595], [-1.966, 1.969, 5.595], [-11.808, 11.81, 5.5], [-11.808, 15.746, 5.5], [-7.872, 7.873, 5.5], [-7.872, 11.81, 5.5], [-3.935, 3.937, 5.5], [-3.935, 7.873, 5.5], [-15.745, 15.746, 5.5], [0.001, 3.937, 5.5], [-11.81, 11.81, 8.342], [-11.81, 15.746, 8.342], [-7.873, 7.873, 8.342], [-7.873, 11.81, 8.342], [-3.937, 3.937, 8.342], [-3.937, 7.873, 8.342], [0.0, 0.0, 8.342], [-0.0, 3.937, 8.342], [-9.842, 13.778, 8.342], [-13.778, 13.778, 8.342], [-5.905, 9.842, 8.342], [-9.842, 9.842, 8.342], [-1.968, 5.905, 8.342], [-5.905, 5.905, 8.342], [1.968, 1.968, 8.342], [-1.968, 1.968, 8.342], [-9.793, 13.736, 11.214], [-13.858, 13.882, 11.102], [-5.801, 9.756, 11.098], [-9.878, 9.88, 11.217], [-2.038, 5.95, 11.132], [-5.889, 5.875, 11.178], [-13.793, 17.732, 11.171], [-1.916, 1.902, 11.123], [-11.892, 11.929, 11.284], [-11.752, 15.731, 11.239], [-7.882, 7.919, 11.237], [-7.75, 11.719, 11.29], [-3.847, 3.856, 11.278], [-3.923, 7.853, 11.03], [-15.757, 15.764, 11.028], [-0.073, 4.024, 11.272], [-5.414, 17.497, 14.73], [-6.093, 14.243, 14.729], [-7.676, 19.556, 13.987], [-8.375, 16.406, 14.065], [-9.837, 21.867, 14.697], [-10.631, 18.682, 14.594], [-12.13, 24.011, 14.011], [-13.035, 21.082, 14.642], [-14.312, 26.302, 14.649], [-15.323, 23.273, 14.013], [-16.711, 28.702, 14.585], [-17.463, 25.56, 14.696], [-18.99, 30.972, 14.066], [-19.79, 27.721, 13.99], [-7.954, 14.792, 17.08], [-4.857, 15.627, 17.081], [-10.256, 16.796, 16.878], [-7.325, 17.821, 16.948], [-12.45, 19.261, 17.068], [-9.364, 20.077, 17.032], [-14.913, 21.474, 16.907], [-11.639, 22.378, 17.037], [-16.952, 23.756, 17.04], [-13.92, 24.42, 16.912], [-19.252, 26.03, 17.028], [-16.134, 26.885, 17.068], [-21.51, 28.072, 16.948], [-18.597, 29.075, 16.872], [-5.364, 17.373, 19.65], [-6.208, 14.28, 19.65], [-7.614, 19.623, 19.65], [-8.457, 16.53, 19.65], [-9.863, 21.872, 19.65], [-10.707, 18.779, 19.65], [-12.113, 24.122, 19.65], [-12.956, 21.029, 19.65], [-14.362, 26.371, 19.65], [-15.206, 23.278, 19.65], [-16.612, 28.621, 19.65], [-17.455, 25.528, 19.65], [-18.861, 30.87, 19.65], [-19.705, 27.777, 19.65], [-7.989, 14.749, 22.22], [-4.896, 15.592, 22.22], [-10.238, 16.998, 22.22], [-7.145, 17.842, 22.22], [-12.488, 19.248, 22.22], [-9.395, 20.091, 22.22], [-14.737, 21.497, 22.22], [-11.644, 22.341, 22.22], [-16.987, 23.747, 22.22], [-13.894, 24.59, 22.22], [-19.236, 25.996, 22.22], [-16.143, 26.84, 22.22], [-21.486, 28.246, 22.22], [-18.393, 29.089, 22.22]]}, "structure_relaxed_by_DFT": {"cell_angstrom": [[3.937, 3.937, 0.0], [-15.746, 15.746, 0.0], [0.0, 0.0, 27.72]], "elements": ["Na", "Na", "Na", "Na", "Na", "Na", "Na", "Na", "Cl", "Cl", "Cl", "Cl", "Cl", "Cl", "Cl", "Cl", "Na", "Na", "Na", "Na", "Na", "Na", "Na", "Na", "Cl", "Cl", "Cl", "Cl", "Cl", "Cl", "Cl", "Cl", "Na", "Na", "Na", "Na", "Na", "Na", "Na", "Na", "Cl", "Cl", "Cl", "Cl", "Cl", "Cl", "Cl", "Cl", "Zr", "Zr", "Zr", "Zr", "Zr", "Zr", "Zr", "Zr", "Zr", "Zr", "Zr", "Zr", "Zr", "Zr", "Zr", "Zr", "Zr", "Zr", "Zr", "Zr", "Zr", "Zr", "Zr", "Zr", "Zr", "Zr", "Zr", "Zr", "Zr", "Zr", "Zr", "Zr", "Zr", "Zr", "Zr", "Zr", "Zr", "Zr", "Zr", "Zr", "Zr", "Zr", "Zr", "Zr", "Zr", "Zr", "Zr", "Zr", "Zr", "Zr", "Zr", "Zr", "Zr", "Zr", "Zr", "Zr"], "positions_angstrom": [[-9.84, 13.779, 5.595], [-13.776, 13.779, 5.595], [-5.903, 9.842, 5.595], [-9.84, 9.842, 5.595], [-1.966, 5.905, 5.595], [-5.903, 5.905, 5.595], [-13.776, 17.715, 5.595], [-1.966, 1.969, 5.595], [-11.808, 11.81, 5.5], [-11.808, 15.746, 5.5], [-7.872, 7.873, 5.5], [-7.872, 11.81, 5.5], [-3.935, 3.937, 5.5], [-3.935, 7.873, 5.5], [-15.745, 15.746, 5.5], [0.001, 3.937, 5.5], [-11.81, 11.81, 8.342], [-11.81, 15.746, 8.342], [-7.873, 7.873, 8.342], [-7.873, 11.81, 8.342], [-3.937, 3.937, 8.342], [-3.937, 7.873, 8.342], [0.0, 0.0, 8.342], [0.0, 3.937, 8.342], [-9.842, 13.778, 8.342], [-13.778, 13.778, 8.342], [-5.905, 9.842, 8.342], [-9.842, 9.842, 8.342], [-1.968, 5.905, 8.342], [-5.905, 5.905, 8.342], [1.968, 1.968, 8.342], [-1.968, 1.968, 8.342], [-9.784, 13.718, 11.211], [-13.873, 13.86, 11.067], [-5.814, 9.738, 11.063], [-9.891, 9.896, 11.217], [-2.04, 5.943, 11.106], [-5.932, 5.841, 11.19], [-13.836, 17.679, 11.192], [-1.922, 1.888, 11.104], [-11.916, 11.922, 11.201], [-11.77, 15.707, 11.187], [-7.904, 7.905, 11.184], [-7.75, 11.697, 11.201], [-3.866, 3.841, 11.215], [-3.963, 7.815, 11.013], [-15.799, 15.712, 11.013], [-0.085, 3.998, 11.215], [-5.4, 17.432, 14.615], [-6.159, 14.258, 14.622], [-7.729, 19.492, 13.917], [-8.366, 16.377, 13.946], [-9.835, 21.86, 14.614], [-10.663, 18.7, 14.447], [-12.162, 23.991, 13.94], [-13.027, 21.051, 14.533], [-14.354, 26.317, 14.538], [-15.35, 23.256, 13.938], [-16.708, 28.684, 14.442], [-17.484, 25.575, 14.614], [-19.03, 30.978, 13.944], [-19.854, 27.68, 13.914], [-7.965, 14.855, 16.919], [-4.804, 15.636, 16.92], [-10.289, 16.787, 16.699], [-7.363, 17.824, 16.783], [-12.394, 19.299, 16.926], [-9.32, 20.078, 16.863], [-14.957, 21.475, 16.74], [-11.629, 22.444, 16.867], [-16.897, 23.779, 16.869], [-13.93, 24.386, 16.743], [-19.267, 26.083, 16.863], [-16.11, 26.952, 16.926], [-21.519, 28.035, 16.783], [-18.628, 29.052, 16.693], [-5.33, 17.418, 19.507], [-6.174, 14.325, 19.507], [-7.58, 19.667, 19.507], [-8.423, 16.574, 19.507], [-9.829, 21.917, 19.507], [-10.673, 18.824, 19.507], [-12.078, 24.166, 19.507], [-12.922, 21.073, 19.507], [-14.328, 26.416, 19.507], [-15.172, 23.323, 19.507], [-16.578, 28.665, 19.507], [-17.421, 25.572, 19.507], [-18.827, 30.914, 19.507], [-19.67, 27.822, 19.507], [-7.954, 14.793, 22.076], [-4.862, 15.637, 22.076], [-10.204, 17.043, 22.076], [-7.111, 17.886, 22.076], [-12.454, 19.292, 22.076], [-9.36, 20.136, 22.076], [-14.703, 21.542, 22.076], [-11.61, 22.385, 22.076], [-16.952, 23.791, 22.076], [-13.859, 24.635, 22.076], [-19.202, 26.041, 22.076], [-16.109, 26.884, 22.076], [-21.451, 28.29, 22.076], [-18.358, 29.134, 22.076]]}, "run_times": ["search of a film's placings with PET-MAD (104 atoms): 66 s on 16 vCPUs (AMD EPYC).", "r²SCAN+rVV10 relaxation of a slab, 5 runs (48 to 104 atoms): 57 to 583 s each on 16 vCPUs (AMD EPYC, Intel Xeon).", "r²SCAN+rVV10 relaxation of a joined cell (104 atoms): 273 s on 16 vCPUs (Intel Xeon).", "r²SCAN+rVV10 relaxation of a bare slab, 2 runs (48 atoms): 23 to 52 s each on 16 vCPUs (AMD EPYC).", "r²SCAN+rVV10 relaxation of a bare film in the DFT code, 2 runs (56 atoms): 33 to 513 s each on 16 vCPUs (AMD EPYC, Intel Xeon).", "r²SCAN+rVV10 single point of a crystal (2 atoms): 5 s on 16 vCPUs (Intel Xeon).", "HSE06 single point of a crystal (2 atoms): 12 s on 16 vCPUs (Intel Xeon).", "r²SCAN+rVV10 single point of a joined cell (104 atoms): 36 s on 16 vCPUs (AMD EPYC)."]}